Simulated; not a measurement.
{"formula": "Ta2NiS5", "space_group": "Cmcm", "property": "the band gap in LAK, TASK, mTASK or HLE17, semilocal stand-ins for a hybrid", "method": {"name": "a meta-GGA made for gaps, starting from the crystal as relaxed in r²SCAN+rVV10", "program": "VASP 6.6.1", "settings": {"functional": "TASK"}, "run_in": "TASK", "in_general": "Each meta-GGA is self-consistent on the ground state's structure and magnetic order, without spin–orbit coupling. Against measured gaps, our mean signed errors for s–p semiconductors and for insulators over 4.5 eV were: TASK +0.1 and −0.5 eV, mTASK +0.4 and +0.5, LAK −0.2 and −2.4, HLE17 −0.3 and −1.7, and r²SCAN −0.6 and −2.5. All were low for oxides with empty d shells, and TASK averaged −0.7 in oxides and fluorides. VASP gives the levels, and our own scripts find the band edges. Any check in GPAW calls Libxc through a wrapper of our own for LAK and HLE17, and makes some of its PAW files afresh."}, "values": {"band_gap_in_TASK_in_eV": 0.13, "excess_of_the_least_direct_gap_over_the_band_gap_in_TASK_in_eV": 0}, "structure": {"cell": {"a": 3.415, "b": 12.221, "c": 15.107}, "sites": [["Ni", "4c", 0, 0.2003, 0.25], ["Ta", "8f", 0, 0.2777, 0.6092], ["S", "4c", 0, 0.8196, 0.25], ["S", "8f", 0, 0.0862, 0.1368], ["S", "8f", 0, 0.3512, 0.0493]], "relaxed_in": "r²SCAN+rVV10", "starting_structure": "a calculated one from the Materials Project"}, "notes_on_the_results": {"notes": ["Band gap in TASK, by VASP, on the structure that r²SCAN+rVV10 gave: 0.13 eV, direct, at Γ.", "Band gap in r²SCAN+rVV10 itself, by our DFT code in the ground state: none, or under 0.05 eV, as the valence and conduction bands touch or nearly do. The valence bands' top is at a point near k = (0.01, 0.03, 0), and the conduction bands' bottom at a point near k = (0, 0.07, 0.33). The bands cross or nearly do, for instance at a point near k = (0.01, 0.03, 0). Here k is in the reciprocal axes of the conventional cell."]}, "run_times": {"this_calculation": ["VASP, TASK ground state and band-edge search (16 atoms, 96 k-points): 19 min on 16 vCPUs (AMD EPYC)."]}}